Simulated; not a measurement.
{"series": "Core levels of the products of the adsorption of ZnEt2 on bare Al₂O₃", "what_changes": "its form and face", "about": "These values are gathered from the members' own records, and the series may have further members that aren't given here. A pair of members is compared in the methods that have both. The methods disagree on it if two put it in opposite orders, each by more than any stated margin, and it's otherwise too close to tell if one is within that margin. Signs are counted likewise. A percentage is null where the mean size is within the margin. Agreement between methods doesn't show that they're right.", "quantities": [{"quantity": "Zn 2p3/2 binding energy from the clean face's vacuum level, in eV", "methods_and_checks": ["Plane-wave PAW DFT in VASP 6.6.1, as the difference of total energies with and without a core hole, corrected on a surface for the hole's periodic images. Each functional takes the same structure, which r²SCAN+rVV10 in our DFT code relaxed, mostly from a learned potential's proposal. Each element's binding energies are tied to one measured line, so the functionals' agreement on their size shows little, and it's their changes between members that test them. The runs have a frozen core, and on our test molecules r²SCAN's 2p shifts of Al, Si, P and S were on average 6 to 7% larger than all-electron PySCF's, by up to 0.6 eV, and some metals' were off by as large a share or more. A small shift whose initial- and final-state parts nearly cancel can be off by a larger one. A member with unlike atoms of an element gives the sort that its note names. Unless the quantity names an element, that atom can be of another element from one member to the next, as the one that binds comes first. Outside metals each face has its own zero, its vacuum level, so a change of binding energy between faces includes that of their potentials, and spectra wouldn't show it as it stands. Members can differ in their site and coverage, and their own records have the known errors."], "members": [{"member": "bare α-Al₂O₃(0001)", "note": "2p3/2 of Zn in C2H5Zn, bonded to C, and to 3 O of the surface; its sort is unchecked against measurements", "r²SCAN": 1026.68, "HSE06": 1026.71, "PBEsol": 1026.6}, {"member": "bare amorphous Al₂O₃", "note": "2p3/2 of Zn in C2H5Zn, bonded to C, and to 2 O of the surface; its sort is unchecked against measurements", "r²SCAN": 1027.81, "HSE06": 1027.87, "PBEsol": 1027.71}], "agreement": {"margin": 0.1, "all methods": {"on_each_member's_sign": {"agree": 2, "disagree": 0}, "on_each_pair's_order": {"agree": 1, "disagree": 0}}, "HSE06 against r²SCAN": {"on_each_member's_sign": {"agree": 2, "disagree": 0}, "on_each_pair's_order": {"agree": 1, "disagree": 0}, "mean_difference": 0.045, "mean_absolute_difference_as_percent_of_the_mean_size": 0.0, "mean_absolute_difference_in_changes_between_members_as_percent_of_their_mean_size": 2.7}, "PBEsol against r²SCAN": {"on_each_member's_sign": {"agree": 2, "disagree": 0}, "on_each_pair's_order": {"agree": 1, "disagree": 0}, "mean_difference": -0.09, "mean_absolute_difference_as_percent_of_the_mean_size": 0.0, "mean_absolute_difference_in_changes_between_members_as_percent_of_their_mean_size": 1.8}}}, {"quantity": "shift from free ZnEt2's Zn bonded to 2 C, in eV", "methods_and_checks": ["Plane-wave PAW DFT in VASP 6.6.1, as the difference of total energies with and without a core hole, corrected on a surface for the hole's periodic images. Each functional takes the same structure, which r²SCAN+rVV10 in our DFT code relaxed, mostly from a learned potential's proposal. Each element's binding energies are tied to one measured line, so the functionals' agreement on their size shows little, and it's their changes between members that test them. The runs have a frozen core, and on our test molecules r²SCAN's 2p shifts of Al, Si, P and S were on average 6 to 7% larger than all-electron PySCF's, by up to 0.6 eV, and some metals' were off by as large a share or more. A small shift whose initial- and final-state parts nearly cancel can be off by a larger one. A member with unlike atoms of an element gives the sort that its note names. Unless the quantity names an element, that atom can be of another element from one member to the next, as the one that binds comes first. Outside metals each face has its own zero, its vacuum level, so a change of binding energy between faces includes that of their potentials, and spectra wouldn't show it as it stands. Members can differ in their site and coverage, and their own records have the known errors."], "members": [{"member": "bare α-Al₂O₃(0001)", "note": "2p3/2 of Zn in C2H5Zn, bonded to C, and to 3 O of the surface; counted from free ZnEt2's Zn bonded to 2 C; its sort is unchecked against measurements", "r²SCAN": -1.73, "HSE06": -1.7, "PBEsol": -1.76}, {"member": "bare amorphous Al₂O₃", "note": "2p3/2 of Zn in C2H5Zn, bonded to C, and to 2 O of the surface; counted from free ZnEt2's Zn bonded to 2 C; its sort is unchecked against measurements", "r²SCAN": -0.6, "HSE06": -0.54, "PBEsol": -0.66}], "agreement": {"margin": 0.1, "all methods": {"on_each_member's_sign": {"agree": 2, "disagree": 0}, "on_each_pair's_order": {"agree": 1, "disagree": 0}}, "HSE06 against r²SCAN": {"on_each_member's_sign": {"agree": 2, "disagree": 0}, "on_each_pair's_order": {"agree": 1, "disagree": 0}, "mean_difference": 0.045, "mean_absolute_difference_as_percent_of_the_mean_size": 3.9, "mean_absolute_difference_in_changes_between_members_as_percent_of_their_mean_size": 2.7}, "PBEsol against r²SCAN": {"on_each_member's_sign": {"agree": 2, "disagree": 0}, "on_each_pair's_order": {"agree": 1, "disagree": 0}, "mean_difference": -0.045, "mean_absolute_difference_as_percent_of_the_mean_size": 3.9, "mean_absolute_difference_in_changes_between_members_as_percent_of_their_mean_size": 2.7}}}, {"quantity": "C 1s binding energy from the clean face's vacuum level, in eV", "methods_and_checks": ["Plane-wave PAW DFT in VASP 6.6.1, as the difference of total energies with and without a core hole, corrected on a surface for the hole's periodic images. Each functional takes the same structure, which r²SCAN+rVV10 in our DFT code relaxed, mostly from a learned potential's proposal. Each element's binding energies are tied to one measured line, so the functionals' agreement on their size shows little, and it's their changes between members that test them. The runs have a frozen core, and on our test molecules r²SCAN's 2p shifts of Al, Si, P and S were on average 6 to 7% larger than all-electron PySCF's, by up to 0.6 eV, and some metals' were off by as large a share or more. A small shift whose initial- and final-state parts nearly cancel can be off by a larger one. A member with unlike atoms of an element gives the sort that its note names. Unless the quantity names an element, that atom can be of another element from one member to the next, as the one that binds comes first. Outside metals each face has its own zero, its vacuum level, so a change of binding energy between faces includes that of their potentials, and spectra wouldn't show it as it stands. Members can differ in their site and coverage, and their own records have the known errors."], "members": [{"member": "bare α-Al₂O₃(0001)", "note": "1s of C in C2H5, bonded to 2 H and C, and to Al of the surface; its sort is unchecked against measurements", "r²SCAN": 287.74, "HSE06": 287.79, "PBEsol": 287.9}, {"member": "bare amorphous Al₂O₃", "note": "1s of C in C2H5, bonded to 2 H and C, and to Al of the surface; its sort is unchecked against measurements", "r²SCAN": 288.95, "HSE06": 289.03, "PBEsol": 289.05}], "agreement": {"margin": 0.1, "all methods": {"on_each_member's_sign": {"agree": 2, "disagree": 0}, "on_each_pair's_order": {"agree": 1, "disagree": 0}}, "HSE06 against r²SCAN": {"on_each_member's_sign": {"agree": 2, "disagree": 0}, "on_each_pair's_order": {"agree": 1, "disagree": 0}, "mean_difference": 0.065, "mean_absolute_difference_as_percent_of_the_mean_size": 0.0, "mean_absolute_difference_in_changes_between_members_as_percent_of_their_mean_size": 2.5}, "PBEsol against r²SCAN": {"on_each_member's_sign": {"agree": 2, "disagree": 0}, "on_each_pair's_order": {"agree": 1, "disagree": 0}, "mean_difference": 0.13, "mean_absolute_difference_as_percent_of_the_mean_size": 0.0, "mean_absolute_difference_in_changes_between_members_as_percent_of_their_mean_size": 5.0}}}, {"quantity": "shift from free ZnEt2's C bonded to 2 H, C and Zn, in eV", "methods_and_checks": ["Plane-wave PAW DFT in VASP 6.6.1, as the difference of total energies with and without a core hole, corrected on a surface for the hole's periodic images. Each functional takes the same structure, which r²SCAN+rVV10 in our DFT code relaxed, mostly from a learned potential's proposal. Each element's binding energies are tied to one measured line, so the functionals' agreement on their size shows little, and it's their changes between members that test them. The runs have a frozen core, and on our test molecules r²SCAN's 2p shifts of Al, Si, P and S were on average 6 to 7% larger than all-electron PySCF's, by up to 0.6 eV, and some metals' were off by as large a share or more. A small shift whose initial- and final-state parts nearly cancel can be off by a larger one. A member with unlike atoms of an element gives the sort that its note names. Unless the quantity names an element, that atom can be of another element from one member to the next, as the one that binds comes first. Outside metals each face has its own zero, its vacuum level, so a change of binding energy between faces includes that of their potentials, and spectra wouldn't show it as it stands. Members can differ in their site and coverage, and their own records have the known errors."], "members": [{"member": "bare α-Al₂O₃(0001)", "note": "1s of C in C2H5, bonded to 2 H and C, and to Al of the surface; counted from free ZnEt2's C bonded to 2 H, C and Zn; its sort is unchecked against measurements", "r²SCAN": -1.72, "HSE06": -1.68, "PBEsol": -1.72}, {"member": "bare amorphous Al₂O₃", "note": "1s of C in C2H5, bonded to 2 H and C, and to Al of the surface; counted from free ZnEt2's C bonded to 2 H, C and Zn; its sort is unchecked against measurements", "r²SCAN": -0.51, "HSE06": -0.44, "PBEsol": -0.56}], "agreement": {"margin": 0.1, "all methods": {"on_each_member's_sign": {"agree": 2, "disagree": 0}, "on_each_pair's_order": {"agree": 1, "disagree": 0}}, "HSE06 against r²SCAN": {"on_each_member's_sign": {"agree": 2, "disagree": 0}, "on_each_pair's_order": {"agree": 1, "disagree": 0}, "mean_difference": 0.055, "mean_absolute_difference_as_percent_of_the_mean_size": 4.9, "mean_absolute_difference_in_changes_between_members_as_percent_of_their_mean_size": 2.5}, "PBEsol against r²SCAN": {"on_each_member's_sign": {"agree": 2, "disagree": 0}, "on_each_pair's_order": {"agree": 1, "disagree": 0}, "mean_difference": -0.025, "mean_absolute_difference_as_percent_of_the_mean_size": 2.2, "mean_absolute_difference_in_changes_between_members_as_percent_of_their_mean_size": 4.1}}}, {"quantity": "shift from free ZnEt2's C bonded to 3 H and C, in eV", "methods_and_checks": ["Plane-wave PAW DFT in VASP 6.6.1, as the difference of total energies with and without a core hole, corrected on a surface for the hole's periodic images. Each functional takes the same structure, which r²SCAN+rVV10 in our DFT code relaxed, mostly from a learned potential's proposal. Each element's binding energies are tied to one measured line, so the functionals' agreement on their size shows little, and it's their changes between members that test them. The runs have a frozen core, and on our test molecules r²SCAN's 2p shifts of Al, Si, P and S were on average 6 to 7% larger than all-electron PySCF's, by up to 0.6 eV, and some metals' were off by as large a share or more. A small shift whose initial- and final-state parts nearly cancel can be off by a larger one. A member with unlike atoms of an element gives the sort that its note names. Unless the quantity names an element, that atom can be of another element from one member to the next, as the one that binds comes first. Outside metals each face has its own zero, its vacuum level, so a change of binding energy between faces includes that of their potentials, and spectra wouldn't show it as it stands. Members can differ in their site and coverage, and their own records have the known errors."], "members": [{"member": "bare α-Al₂O₃(0001)", "note": "1s of C in C2H5Zn, bonded to 3 H and C; counted from free ZnEt2's C bonded to 3 H and C; its sort is unchecked against measurements", "r²SCAN": 0.2, "HSE06": 0.21, "PBEsol": 0.17}, {"member": "bare amorphous Al₂O₃", "note": "1s of C in C2H5, bonded to 3 H and C; counted from free ZnEt2's C bonded to 3 H and C; its sort is unchecked against measurements", "r²SCAN": -0.29, "HSE06": -0.25, "PBEsol": -0.35}], "agreement": {"margin": 0.1, "all methods": {"on_each_member's_sign": {"agree": 2, "disagree": 0}, "on_each_pair's_order": {"agree": 1, "disagree": 0}}, "HSE06 against r²SCAN": {"on_each_member's_sign": {"agree": 2, "disagree": 0}, "on_each_pair's_order": {"agree": 1, "disagree": 0}, "mean_difference": 0.025, "mean_absolute_difference_as_percent_of_the_mean_size": 10.2, "mean_absolute_difference_in_changes_between_members_as_percent_of_their_mean_size": 6.1}, "PBEsol against r²SCAN": {"on_each_member's_sign": {"agree": 2, "disagree": 0}, "on_each_pair's_order": {"agree": 1, "disagree": 0}, "mean_difference": -0.045, "mean_absolute_difference_as_percent_of_the_mean_size": 18.4, "mean_absolute_difference_in_changes_between_members_as_percent_of_their_mean_size": 6.1}}}, {"quantity": "shift from the substrate's own line, of a surface atom that the species has changed, in eV", "methods_and_checks": ["Plane-wave PAW DFT in VASP 6.6.1, as the difference of total energies with and without a core hole, corrected on a surface for the hole's periodic images. Each functional takes the same structure, which r²SCAN+rVV10 in our DFT code relaxed, mostly from a learned potential's proposal. Each element's binding energies are tied to one measured line, so the functionals' agreement on their size shows little, and it's their changes between members that test them. The runs have a frozen core, and on our test molecules r²SCAN's 2p shifts of Al, Si, P and S were on average 6 to 7% larger than all-electron PySCF's, by up to 0.6 eV, and some metals' were off by as large a share or more. A small shift whose initial- and final-state parts nearly cancel can be off by a larger one. A member with unlike atoms of an element gives the sort that its note names. Unless the quantity names an element, that atom can be of another element from one member to the next, as the one that binds comes first. Outside metals each face has its own zero, its vacuum level, so a change of binding energy between faces includes that of their potentials, and spectra wouldn't show it as it stands. Members can differ in their site and coverage, and their own records have the known errors."], "members": [{"member": "bare α-Al₂O₃(0001)", "note": "1s of surface O bonded to 3 Al, and to Zn of the species; its sort is unchecked against measurements", "r²SCAN": 0.36, "HSE06": 0.39, "PBEsol": 0.36}, {"member": "bare amorphous Al₂O₃", "note": "1s of surface O bonded to 2 Al, and to Zn of the species; its sort is unchecked against measurements", "r²SCAN": -0.52, "HSE06": -0.5, "PBEsol": -0.45}], "agreement": {"margin": 0.1, "all methods": {"on_each_member's_sign": {"agree": 2, "disagree": 0}, "on_each_pair's_order": {"agree": 1, "disagree": 0}}, "HSE06 against r²SCAN": {"on_each_member's_sign": {"agree": 2, "disagree": 0}, "on_each_pair's_order": {"agree": 1, "disagree": 0}, "mean_difference": 0.025, "mean_absolute_difference_as_percent_of_the_mean_size": 5.7, "mean_absolute_difference_in_changes_between_members_as_percent_of_their_mean_size": 1.1}, "PBEsol against r²SCAN": {"on_each_member's_sign": {"agree": 2, "disagree": 0}, "on_each_pair's_order": {"agree": 1, "disagree": 0}, "mean_difference": 0.035, "mean_absolute_difference_as_percent_of_the_mean_size": 8.0, "mean_absolute_difference_in_changes_between_members_as_percent_of_their_mean_size": 8.0}}}]}